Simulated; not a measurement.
{"material": "amorphous Sb₃₆Se₃₃Te₃₁", "nominal_atomic_percent": {"Sb": 36.0, "Se": 33.0, "Te": 31.0}, "how_its_cells_were_made": "A learned potential (a NEP) cooled 6 melts of about 100 atoms (starting temperature 1200 K) at 0.7 to 2.1 K/ps, under 0.3 GPa, and another, PET-MAD, annealed them. VASP, in r²SCAN+rVV10 without spin, then relaxed each glass's atoms and volume at 0 K. The melts were cooled under a load, which was chosen to bring six trial glasses near their measured densities. So fast a quench leaves more disorder than a real glass has, and the composition may really crystallise or unmix.", "cell": "Number 4 of 6. One cell's values scatter about the glass's.", "atoms_in_the_cell": {"Sb": 36, "Se": 33, "Te": 31}, "structure": {"method": "A learned potential's quench, last relaxed in r²SCAN+rVV10 by our DFT code.", "cubic_cell_side_angstrom": 14.889, "positions_angstrom": {"Sb": [[5.39, 11.25, 1.08], [11.72, 12.96, 8.8], [2.02, 2.33, 2.72], [14.63, 7.8, 14.47], [7.58, 13.48, 8.62], [14.86, 11.36, 9.83], [4.25, 4.89, 4.72], [2.41, 14.39, 10.5], [7.82, 2.97, 14.59], [11.85, 1.22, 9.83], [5.81, 14.6, 14.11], [11.21, 1.69, 5.43], [7.79, 14.21, 3.91], [12.01, 4.96, 8.69], [1.24, 1.23, 14.2], [3.36, 8.91, 5.4], [7.99, 10.24, 12.58], [8.36, 2.65, 10.25], [10.19, 6.29, 14.67], [0.44, 5.24, 5.23], [7.91, 3.19, 4.25], [11.82, 7.36, 3.36], [7.11, 7.54, 5.41], [0.88, 10.8, 2.24], [3.61, 10.05, 11.08], [2.6, 14.25, 5.52], [14.12, 0.26, 2.88], [1.45, 6.8, 10.67], [5.17, 6.51, 12.51], [9.1, 9.78, 1.5], [4.6, 3.17, 10.89], [13.6, 13.62, 14.51], [9.23, 6.22, 11.29], [0.15, 3.17, 10.32], [9.49, 10.83, 5.29], [4.72, 11.67, 7.38]], "Se": [[14.69, 5.36, 8.74], [9.69, 1.21, 8.41], [0.59, 13.64, 8.7], [12.66, 12.25, 11.08], [13.89, 10.15, 0.48], [7.22, 4.41, 12.31], [9.46, 11.81, 9.3], [4.42, 5.73, 10.13], [10.09, 4.02, 5.44], [2.64, 5.81, 6.52], [4.27, 14.32, 7.48], [6.15, 2.26, 8.98], [8.87, 4.97, 9.02], [4.84, 12.25, 13.65], [7.25, 1.14, 5.71], [7.5, 10.34, 3.57], [12.51, 13.32, 1.97], [12.86, 2.45, 3.57], [3.77, 11.29, 4.49], [10.26, 3.7, 0.1], [12.74, 6.12, 0.33], [7.04, 12.28, 6.31], [5.47, 8.68, 7.09], [1.29, 13.77, 0.4], [2.85, 8.03, 12.67], [1.55, 4.96, 2.85], [3.89, 0.83, 12.86], [0.34, 0.47, 11.84], [13.47, 1.34, 14.8], [5.89, 11.9, 9.84], [1.37, 8.35, 3.05], [14.66, 7.82, 4.85], [10.08, 13.34, 4.87]], "Te": [[4.98, 7.47, 3.45], [13.22, 2.2, 7.49], [9.59, 8.19, 7.7], [4.03, 14.31, 2.98], [10.55, 9.42, 13.39], [7.51, 14.62, 11.8], [14.56, 11.47, 5.63], [6.4, 5.01, 6.58], [9.16, 6.71, 2.45], [12.4, 10.65, 7.19], [4.84, 2.01, 2.35], [6.29, 4.96, 1.1], [10.46, 12.6, 13.5], [11.48, 7.71, 9.83], [3.99, 4.67, 14.38], [2.3, 9.3, 8.75], [8.68, 12.61, 0.8], [11.53, 10.19, 3.26], [9.93, 0.48, 12.84], [6.58, 8.9, 14.78], [2.22, 2.2, 5.52], [11.82, 3.77, 11.28], [14.03, 8.31, 11.76], [11.77, 7.21, 6.18], [1.6, 11.81, 12.12], [7.41, 8.34, 10.52], [2.99, 9.72, 0.73], [13.94, 14.17, 5.6], [2.56, 2.25, 9.06], [1.15, 4.59, 12.58], [9.13, 1.31, 2.34]]}}, "density": {"method": "The volume that VASP's r²SCAN+rVV10 gave after the learned potential's quench.", "known_error": "It was about 4% under the measured density in 32 chalcogenide glasses and films.", "g_per_cm3": 5.51}, "thermal_conductivity": {"method": "Calculated by the harmonic theory of Allen and Feldman, in r²SCAN+rVV10 without spin, by our plane-wave PAW DFT code. That relaxed the cell's atoms again at its volume, to 0.003 eV/Å, and found its force constants by perturbation theory, at 300 eV and Γ. They were interpolated to 4×4×4 wavevectors, with the long-ranged forces of the Born charges. A mode's diffusivity sums its couplings to the others by the heat flux, and we gave that sum's delta function a Gaussian's standard deviation of 0.29 meV, which is four spacings of the lower half of the modes. The modes have Bose–Einstein statistics, and the structure is frozen at every temperature. Anharmonicity, the long free paths of sound waves, any electrons' heat and a film's interfaces are left out.", "known_error": "It usually reads low, and it failed its check on changes. For about 35 chalcogenide glasses and films at room temperature, it gave a median of about 0.75 of the measured value, and 0.6 to 1.15 for eight in ten. Most bulk selenides read about 0.7, as did Ge₂Sb₂Te₅, the best-measured film, while one laboratory's films and two Te-rich glasses mostly read high. It followed the changes among bulk Ge–Ga–Se glasses, but among like tellurides it did worse than assuming none. Other temperatures are unchecked, and many such glasses soften or crystallise below 600 K.", "cautions": ["Some of these results are doubtful; see the notes after them."], "at_300_k_w_per_m_k": 0.165, "along_x_y_and_z_at_300_k_w_per_m_k": [0.169, 0.184, 0.142], "by_temperature_w_per_m_k": {"100 K": 0.152, "150 K": 0.16, "200 K": 0.163, "250 K": 0.164, "300 K": 0.165, "400 K": 0.166, "500 K": 0.166, "600 K": 0.166}, "notes_on_the_results": {"cautions": ["In this cell, some interpolated modes away from Γ are imaginary, and are left out."]}}, "notes_on_the_results": {"remarks": ["2 of the 6 melts showed Bragg peaks at first, and ended amorphous only when cooled again, faster."]}, "run_times": ["r²SCAN+rVV10 relaxation, perturbation theory with a field and Allen–Feldman sums in our DFT code (100 atoms): 2,996 s on 16 vCPUs (AMD EPYC)."]}